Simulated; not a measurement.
{"material": "Tl(0001) on Li₂O(111) (antifluorite structure)", "family": "metal films on oxides and halides", "design": {"metal": "Tl(0001)", "substrate": "Li2O(111)"}, "interface": "Tl(0001) on Li₂O(111) (antifluorite structure)", "metal_structure": "hcp", "model": "A clean film on a clean face, at 0 K. It is strained to a common cell with at least six of its atoms to a layer, and never to a smaller one or a multiple of that, even where the two lattices match, so it usually meets the face at many different sites. The work of adhesion is the work to part them, or twice the metal's surface energy if that is less. The contact angle follows from it by the Young–Dupré equation.", "method": "r²SCAN+rVV10 with PAW at 450 eV, in the DFT code. The learned potential PET-MAD searched for the face's reconstruction and the film's placing, and DFT relaxed the lowest that it found, with the ceramic's lower half held and the film's outer layers rigid. There is no dipole correction. Each material's crystal and surface energy, and an insulator's band edges, were calculated once beforehand, and aren't among this design's timed runs.", "check_against_measurements": {"summary": "The work of adhesion was compared with published wetting, mostly read at second hand (Harding 1970, Ogino 1973, Li 1992, Gladkikh 2015, and others). Nearly all is of liquid drops, whose works were divided by 0.78, the median ratio of the liquids' measured tensions to the calculated surface energies. On 46 pairs, changes were 0.73 J/m² off, against 0.84 for predicting none, but changes of substrate alone were no better than predicting none, and Fe, Co and Ni on silica came out about 1 J/m² too low. So the least change is supported only for a change of metal. A single contact angle, fitted to all pairs, does better, at 0.60. Pairs that reacted in the laboratory were left out, though some are allowed here, such as Ti on MgO. The angle was not scored, and the height and the barrier are unchecked. Three pairs that were found later, on Y₂O₃ and BaTiO₃, were missed by 0.4 to 0.6 J/m², and leave those figures nearly as they are. Only 16 of the listed crystals were compared, so the rest are unchecked, as are films of Sb, Bi and compounds.", "properties": {"work of adhesion": {"bar": "missed, with an error in a change of 0.73 J/m² where at most 0.45 was allowed, and 73% of signs right where 80% were needed", "least_change_taken_as_resolved": "0.8 J/m²"}}, "failed": {"a work of adhesion's change between two substrates": "an error in a change of 0.68 J/m², against a bar of 0.45 and 0.60 for predicting no change"}}, "known_limit": "The work to part is the strained film's, while the metal's surface energy is the unstrained one. The contact angle, the cap on the work of adhesion and any interface energy therefore mix the two, and may be biased where the strain changes the film's area by over 5%, as it does in this cell. The size of that bias wasn't calculated.", "work_of_adhesion_J_per_m2": 0.36, "work_to_part_J_per_m2": 0.36, "work_to_part_before_sides_relax_J_per_m2": 0.37, "work_to_part_by_PET_MAD_J_per_m2": 0.22, "given_back_as_sides_relax_J_per_m2": {"film": 0.0, "ceramic": 0.0}, "contact_angle_degrees": 104, "metal_surface_energy_J_per_m2": 0.47, "ceramic_surface_energy_mean_of_both_faces_J_per_m2": 0.76, "first_layer_above_highest_ceramic_atom_angstrom": 2.82, "first_layer_to_nearest_ceramic_atom": {"Tl–Li": {"least_angstrom": 2.97, "mean_angstrom": 3.12, "film_atoms": 7, "film_atoms_near_the_least": 6, "near_means_within_angstrom": 0.35}, "Tl–O": {"least_angstrom": 3.44, "mean_angstrom": 3.66, "film_atoms": 7, "film_atoms_near_the_least": 5, "near_means_within_angstrom": 0.35}}, "in_the_top_angstrom_of_a_cell_of_the_bare_face": "1 Li and 1 O", "area_angstrom2": 81.1, "film_principal_strains": [0.0483, 0.0483], "angle_as_laid_between_film_shortest_in_plane_bond_and_face_shortest_repeat_degrees": 19.1, "k_mesh": [3, 3, 1], "electron_barrier_with_HSE06_edges_eV": 4.83, "ceramic_HSE06_gap_on_its_mesh_eV": 6.67, "barrier_range_over_the_middle_atoms_eV": 0.11, "barrier_definition": "The bulk's HSE06 conduction edge, lined up on the electrostatic potential at the slab's middle atoms, less the slab's r²SCAN+rVV10 Fermi level. The range is the span of those atoms' line-ups. That span is between single sites of a thin, relaxed slab, and isn't the mean's error. In 173 test designs the innermost atoms alone moved the mean by at most about 0.25 eV.", "bulk_HSE06_and_r2SCAN_edges_seconds_on_16_CPUs": 6, "structure_relaxed_by_PET_MAD": {"cell_angstrom": [[9.677, 0.0, 0.0], [4.839, 8.381, 0.0], [0.0, 0.0, 31.055]], "elements": ["Li", "Li", "Li", "Li", "Li", "Li", "Li", "Li", "Li", "O", "O", "O", "O", "O", "O", "O", "O", "O", "Li", "Li", "Li", "Li", "Li", "Li", "Li", "Li", "Li", "Li", "Li", "Li", "Li", "Li", "Li", "Li", "Li", "Li", "O", "O", "O", "O", "O", "O", "O", "O", "O", "Li", "Li", "Li", "Li", "Li", "Li", "Li", "Li", "Li", "Li", "Li", "Li", "Li", "Li", "Li", "Li", "Li", "Li", "O", "O", "O", "O", "O", "O", "O", "O", "O", "Li", "Li", "Li", "Li", "Li", "Li", "Li", "Li", "Li", "Li", "Li", "Li", "Li", "Li", "Li", "Li", "Li", "Li", "O", "O", "O", "O", "O", "O", "O", "O", "O", "Li", "Li", "Li", "Li", "Li", "Li", "Li", "Li", "Li", "Tl", "Tl", "Tl", "Tl", "Tl", "Tl", "Tl", "Tl", "Tl", "Tl", "Tl", "Tl", "Tl", "Tl", "Tl", "Tl", "Tl", "Tl", "Tl", "Tl", "Tl", "Tl", "Tl", "Tl", "Tl", "Tl", "Tl", "Tl"], "positions_angstrom": [[3.221, 1.859, 5.5], [4.834, 4.652, 5.5], [6.447, 7.446, 5.5], [6.447, 1.859, 5.5], [8.06, 4.652, 5.5], [9.672, 7.446, 5.5], [9.672, 1.859, 5.5], [11.285, 4.652, 5.5], [12.898, 7.446, 5.5], [1.609, 0.928, 6.133], [3.222, 3.721, 6.133], [4.835, 6.515, 6.133], [4.835, 0.928, 6.133], [6.448, 3.721, 6.133], [8.061, 6.515, 6.133], [8.061, 0.928, 6.133], [9.674, 3.721, 6.133], [11.287, 6.515, 6.133], [14.511, 8.378, 6.797], [11.286, 2.791, 6.797], [12.898, 5.585, 6.797], [8.06, 8.378, 6.797], [4.834, 2.791, 6.797], [6.447, 5.585, 6.797], [11.286, 8.378, 6.797], [8.06, 2.791, 6.797], [9.673, 5.585, 6.797], [1.613, 0.929, 8.118], [3.226, 3.723, 8.118], [4.839, 6.516, 8.118], [4.839, 0.929, 8.118], [6.451, 3.723, 8.118], [8.064, 6.516, 8.118], [8.064, 0.929, 8.118], [9.677, 3.723, 8.118], [11.29, 6.516, 8.118], [0.002, 0.0, 8.782], [1.615, 2.794, 8.782], [3.228, 5.588, 8.782], [3.228, 0.0, 8.782], [4.841, 2.794, 8.782], [6.454, 5.588, 8.782], [6.454, 0.0, 8.782], [8.066, 2.794, 8.782], [9.679, 5.588, 8.782], [3.226, 1.862, 9.442], [4.839, 4.656, 9.442], [6.452, 7.45, 9.442], [6.452, 1.862, 9.442], [8.064, 4.656, 9.442], [9.677, 7.45, 9.442], [9.677, 1.862, 9.442], [11.29, 4.656, 9.442], [12.903, 7.45, 9.442], [0.002, -0.001, 10.756], [1.613, 2.796, 10.756], [3.227, 5.587, 10.758], [3.227, 0.001, 10.757], [4.838, 2.794, 10.757], [6.452, 5.586, 10.758], [6.452, -0.001, 10.758], [8.062, 2.793, 10.756], [9.676, 5.588, 10.758], [3.229, 1.866, 11.424], [4.84, 4.656, 11.429], [6.453, 7.451, 11.423], [6.454, 1.863, 11.424], [8.062, 4.656, 11.423], [9.679, 7.451, 11.422], [9.679, 1.863, 11.42], [11.292, 4.656, 11.423], [12.907, 7.447, 11.423], [1.614, 0.936, 12.075], [3.226, 3.727, 12.079], [4.842, 6.517, 12.079], [4.84, 0.936, 12.077], [6.447, 3.723, 12.079], [8.06, 6.52, 12.077], [8.068, 0.928, 12.075], [9.672, 3.723, 12.075], [11.293, 6.515, 12.077], [3.223, 1.875, 13.415], [4.838, 4.658, 13.428], [6.458, 7.462, 13.41], [6.458, 1.852, 13.413], [8.052, 4.652, 13.411], [9.679, 7.452, 13.4], [9.676, 1.861, 13.405], [11.277, 4.655, 13.41], [12.915, 7.443, 13.411], [1.616, 0.939, 14.057], [3.225, 3.72, 14.078], [4.837, 6.521, 14.076], [4.851, 0.932, 14.063], [6.455, 3.727, 14.078], [8.06, 6.528, 14.056], [8.073, 0.926, 14.057], [9.669, 3.723, 14.056], [11.287, 6.51, 14.057], [9.688, 0.009, 14.715], [11.271, 2.797, 14.713], [12.879, 5.574, 14.717], [3.243, 0.026, 14.699], [4.858, 2.784, 14.719], [6.45, 5.616, 14.718], [6.474, -0.028, 14.698], [8.068, 2.784, 14.711], [9.647, 5.59, 14.69], [10.5, 5.573, 17.565], [13.84, 6.728, 17.471], [14.42, 10.237, 17.476], [17.162, 7.53, 17.526], [12.939, 3.155, 17.452], [20.313, 9.151, 17.529], [16.488, 4.071, 17.45], [8.892, 3.892, 20.148], [12.373, 5.06, 20.225], [12.945, 8.679, 20.133], [15.746, 6.206, 20.215], [16.493, 9.797, 20.126], [19.22, 7.447, 20.238], [15.06, 2.705, 20.217], [10.23, 5.453, 22.797], [13.686, 6.65, 22.797], [14.378, 10.242, 22.797], [17.143, 7.847, 22.797], [12.995, 3.058, 22.797], [20.599, 9.044, 22.797], [16.451, 4.255, 22.797], [8.848, 3.856, 25.555], [12.304, 5.054, 25.555], [12.995, 8.645, 25.555], [15.76, 6.251, 25.555], [16.451, 9.842, 25.555], [19.216, 7.448, 25.555], [15.069, 2.659, 25.555]]}, "structure_relaxed_by_DFT": {"cell_angstrom": [[9.677, 0.0, 0.0], [4.839, 8.381, 0.0], [0.0, 0.0, 31.055]], "elements": ["Li", "Li", "Li", "Li", "Li", "Li", "Li", "Li", "Li", "O", "O", "O", "O", "O", "O", "O", "O", "O", "Li", "Li", "Li", "Li", "Li", "Li", "Li", "Li", "Li", "Li", "Li", "Li", "Li", "Li", "Li", "Li", "Li", "Li", "O", "O", "O", "O", "O", "O", "O", "O", "O", "Li", "Li", "Li", "Li", "Li", "Li", "Li", "Li", "Li", "Li", "Li", "Li", "Li", "Li", "Li", "Li", "Li", "Li", "O", "O", "O", "O", "O", "O", "O", "O", "O", "Li", "Li", "Li", "Li", "Li", "Li", "Li", "Li", "Li", "Li", "Li", "Li", "Li", "Li", "Li", "Li", "Li", "Li", "O", "O", "O", "O", "O", "O", "O", "O", "O", "Li", "Li", "Li", "Li", "Li", "Li", "Li", "Li", "Li", "Tl", "Tl", "Tl", "Tl", "Tl", "Tl", "Tl", "Tl", "Tl", "Tl", "Tl", "Tl", "Tl", "Tl", "Tl", "Tl", "Tl", "Tl", "Tl", "Tl", "Tl", "Tl", "Tl", "Tl", "Tl", "Tl", "Tl", "Tl"], "positions_angstrom": [[3.221, 1.859, 5.5], [4.834, 4.652, 5.5], [6.447, 7.446, 5.5], [6.447, 1.859, 5.5], [8.06, 4.652, 5.5], [9.672, 7.446, 5.5], [9.672, 1.859, 5.5], [11.285, 4.652, 5.5], [12.898, 7.446, 5.5], [1.609, 0.928, 6.133], [3.222, 3.721, 6.133], [4.835, 6.515, 6.133], [4.835, 0.928, 6.133], [6.448, 3.721, 6.133], [8.061, 6.515, 6.133], [8.061, 0.928, 6.133], [9.674, 3.721, 6.133], [11.287, 6.515, 6.133], [14.511, 8.378, 6.797], [11.286, 2.791, 6.797], [12.898, 5.585, 6.797], [8.06, 8.378, 6.797], [4.834, 2.791, 6.797], [6.447, 5.585, 6.797], [11.286, 8.378, 6.797], [8.06, 2.791, 6.797], [9.673, 5.585, 6.797], [1.613, 0.929, 8.118], [3.226, 3.723, 8.118], [4.839, 6.516, 8.118], [4.839, 0.929, 8.118], [6.451, 3.723, 8.118], [8.064, 6.516, 8.118], [8.064, 0.929, 8.118], [9.677, 3.723, 8.118], [11.29, 6.516, 8.118], [0.002, 0.0, 8.782], [1.615, 2.794, 8.782], [3.228, 5.588, 8.782], [3.228, 0.0, 8.782], [4.841, 2.794, 8.782], [6.454, 5.588, 8.782], [6.454, 0.0, 8.782], [8.066, 2.794, 8.782], [9.679, 5.588, 8.782], [3.226, 1.862, 9.442], [4.839, 4.656, 9.442], [6.452, 7.45, 9.442], [6.452, 1.862, 9.442], [8.064, 4.656, 9.442], [9.677, 7.45, 9.442], [9.677, 1.862, 9.442], [11.29, 4.656, 9.442], [12.903, 7.45, 9.442], [0.001, -0.0, 10.762], [1.614, 2.795, 10.762], [3.227, 5.587, 10.763], [3.227, 0.001, 10.762], [4.839, 2.795, 10.763], [6.452, 5.587, 10.763], [6.452, -0.0, 10.763], [8.064, 2.794, 10.762], [9.678, 5.588, 10.763], [3.228, 1.866, 11.427], [4.839, 4.656, 11.436], [6.45, 7.45, 11.426], [6.453, 1.865, 11.428], [8.061, 4.655, 11.426], [9.678, 7.451, 11.422], [9.678, 1.863, 11.422], [11.292, 4.654, 11.427], [12.906, 7.448, 11.427], [1.615, 0.935, 12.079], [3.229, 3.726, 12.085], [4.841, 6.516, 12.085], [4.842, 0.936, 12.08], [6.448, 3.725, 12.084], [8.062, 6.52, 12.079], [8.066, 0.93, 12.08], [9.675, 3.725, 12.079], [11.293, 6.516, 12.08], [3.226, 1.868, 13.415], [4.84, 4.658, 13.437], [6.452, 7.461, 13.409], [6.461, 1.86, 13.416], [8.057, 4.654, 13.411], [9.68, 7.454, 13.399], [9.677, 1.861, 13.402], [11.286, 4.649, 13.411], [12.912, 7.447, 13.412], [1.614, 0.935, 14.066], [3.226, 3.719, 14.094], [4.836, 6.522, 14.092], [4.849, 0.932, 14.065], [6.456, 3.73, 14.097], [8.062, 6.527, 14.056], [8.07, 0.93, 14.067], [9.674, 3.724, 14.063], [11.287, 6.512, 14.06], [9.682, 0.011, 14.728], [11.274, 2.787, 14.725], [12.881, 5.581, 14.725], [3.241, 0.009, 14.7], [4.853, 2.779, 14.73], [6.459, 5.619, 14.725], [6.463, -0.018, 14.696], [8.076, 2.789, 14.726], [9.66, 5.594, 14.679], [10.325, 5.464, 17.57], [13.764, 6.658, 17.527], [14.372, 10.23, 17.556], [17.098, 7.799, 17.615], [12.971, 3.103, 17.505], [20.53, 9.107, 17.581], [16.435, 4.188, 17.491], [8.837, 3.874, 20.104], [12.343, 5.01, 20.14], [13.007, 8.607, 20.12], [15.757, 6.226, 20.145], [16.483, 9.853, 20.121], [19.234, 7.433, 20.136], [15.087, 2.664, 20.136], [10.238, 5.447, 22.569], [13.694, 6.645, 22.569], [14.386, 10.236, 22.569], [17.151, 7.842, 22.569], [13.003, 3.053, 22.569], [20.607, 9.039, 22.569], [16.459, 4.25, 22.569], [8.856, 3.851, 25.327], [12.312, 5.048, 25.327], [13.003, 8.64, 25.327], [15.768, 6.246, 25.327], [16.459, 9.837, 25.327], [19.224, 7.443, 25.327], [15.077, 2.654, 25.327]]}, "run_times": ["search of a film's placings with PET-MAD (136 atoms): 64 s on 16 vCPUs (AMD EPYC).", "r²SCAN+rVV10 relaxation of a slab, 5 runs (28 to 136 atoms): 44 to 258 s each on 16 vCPUs (AMD EPYC).", "r²SCAN+rVV10 levels of a slab (136 atoms): 64 s on 16 vCPUs (AMD EPYC)."]}